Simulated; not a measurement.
{"formula": "FeV2O4", "space_group": "Fd-3m", "property": "the elastic constants, and the bulk, shear and Young's moduli, in a hybrid", "method": {"name": "small strains in a hybrid, starting from the crystal as relaxed in B3LYP", "program": "dft", "run_in": "B3LYP", "as_run": ["The DFT code strained the relaxed crystal in B3LYP. Its stresses aren't corrected for its coarse k-mesh, since r²SCAN may not hold this insulator's state."], "in_general": "The crystal is strained slightly along each independent direction, in the hybrid that relaxed it and its own magnetic order. Each cell's atoms are relaxed on a coarse k-mesh, and r²SCAN's change of stress on a fine one corrects for that, except in a magnetic or correlated insulator, or where a strain nearly closes r²SCAN's gap. The moduli are Hill's means at 0 K. The DFT code relaxes the crystal and each strained cell's atoms, and gives the stresses. Our own scripts combine them and fit the constants."}, "caution": "Some of these results are doubtful; see the notes after them.", "values": {"bulk_modulus_in_GPa": 176, "shear_modulus_in_GPa": 64, "Young's_modulus_in_GPa": 170}, "structure": {"origin_choice": 2, "cell": {"a": 8.547}, "sites": [["Fe", "8a", 0.125, 0.125, 0.125], ["V", "16d", 0.5, 0.5, 0.5], ["O", "32e", 0.2618, 0.2618, 0.2618]], "relaxed_in": "B3LYP", "starting_structure": "a measured one from the Crystallography Open Database"}, "notes_on_the_results": {"notes": ["The DFT code strained the relaxed crystal in B3LYP. Its stresses aren't corrected for its coarse k-mesh, since r²SCAN may not hold this insulator's state.", "Elastic constants in GPa (atoms relaxed under strains of about 1%, averaged over magnetic domains): C₁₁ = 232, C₁₂ = 149, C₄₄ = 84.8.", "A polycrystal, by Hill's mean: bulk modulus 176 GPa, shear modulus 63.6 GPa, Young's modulus 170 GPa, Poisson's ratio 0.34."]}, "run_times": {"this_calculation": ["B3LYP relaxation in a fixed cell for the elastic constants, 9 runs (14 atoms, 75 k-points, spin-polarised): from 11 min (6 steps) to 81 min (7 steps) on 16 vCPUs, summing to 4.6 h."]}}